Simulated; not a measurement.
{"material": "amorphous SiO₂/largely crystalline HfO₂ with an oxide layer of 50% Be and 50% Ti", "family": "dipole layers between amorphous silica and largely crystalline hafnia", "design": {"dopant": "Ti", "codopant": "Be", "share": 50}, "added_cations_1e14_per_cm2": {"Be": 3.63, "Ti": 3.63}, "method": "Learned potentials made this structure. NEP89 quenched the two films, and PET-MAD relaxed them, and then, with every mass set to 25 u, melted the middle of the stack at 5000 K, held it at 3200 K for 4.5 ps, cooled it to 1400 K in 9 ps and then to 100 K, and relaxed it. r²SCAN at 500 eV (PAW, Γ point, dipole correction) then relaxed it for up to 12 steps, towards 0.12 eV/Å. Atoms tagged 0 stayed where the potentials put them, and those tagged 2 moved as one body. The undoped stacks' and crystalline oxides' values were calculated beforehand in the DFT code, with the same PAW files. A threshold shift is the vacuum step of a blank, which is the same stack with a layer of HfO₂, less this stack's.", "check_against_measurements": "This method missed its check: for six elements, differences between mean shifts were 0.32 V off, where 0.25 was allowed and predicting no change gives 0.44. That supports a large change's direction, and not its size. The other quantities are unchecked. No measured shift was compared for Be. Measured with Ti alone, in other stacks: about +0.25 V for 1 nm of its oxide (Maeng et al., Applied Physics Letters 96, 082905, 2010).", "limits": "There is no silicon channel, gate metal or fixed charge, and the layer was put at the interface by hand. The potentials have no explicit long-range electrostatics. PET-MAD's energies favour large dipoles more than r²SCAN's do, so it probably exaggerates differences between layers. The slab's free faces can set its gap. The melt's height is fixed by an assumed volume for each oxide, which the added thickness mostly repeats.", "note": "This is one small glass. Its step scatters from glass to glass by 0.6 to 1.2 V, depending on the layer, so only the mean of many is a prediction. A state's shares are as the DFT code divides it among the atoms, and another division would give other shares.", "zero_of_the_shifts": "The blank only adds HfO₂ to HfO₂, which should shift nothing, yet its vacuum step lies 0.26 ± 0.05 V from that of the stack with no layer, for an unknown cause. So the zero of these shifts is unsure by about that much, and those from the blank were mostly more negative than the measured ones.", "threshold_shift_of_all_cells_V": {"mean": 0.081, "standard_error": 0.068, "cells": 128, "mean_from_the_stack_with_no_layer": 0.345}, "r2SCAN": {"vacuum_step_hafnia_less_silica_eV": -0.903, "slab_gap_eV": 3.106, "highest_filled_state_shares": {"O": 0.94, "Si": 0.02, "Hf": 0.01, "Ti": 0.01, "Be": 0.02}, "lowest_empty_state_shares": {"O": 0.2, "Si": 0.01, "Hf": 0.01, "Ti": 0.77, "Be": 0.0}, "threshold_shift_V": -1.025, "largest_force_left_eV_per_angstrom": 0.062, "dopants": {"Be": {"effective_coordination_number": 3.17, "oxygen_bond_angstrom": 1.569, "share_of_its_oxygens_on_Si": 0.5, "share_of_its_oxygens_on_Hf": 0.5}, "Ti": {"effective_coordination_number": 4.24, "oxygen_bond_angstrom": 1.861, "share_of_its_oxygens_on_Si": 0.5, "share_of_its_oxygens_on_Hf": 0.44}}, "Si_O_Si_bridges": 39, "oxygens_on_one_Si": 18, "O_O_bonds": 0}, "structure_from_the_learned_potentials": {"cell_angstrom": [10.5, 10.5, 28.0], "elements": "O O O O Si O O Si Si Si O O Si O O O O Si Si O O O O O Si Si O Si O O O O O Si Si Si O Si Si Si Si O O O O O O Si O O O O O O O O O O Si Si Si O O Si O O Si O O O Si O O O O O Hf O O Hf O O O O Hf O O O O O O O Hf O Hf O Hf O O Hf O O Hf Hf Hf Hf O Hf Hf O O Hf O O Hf O O O O O O Hf Hf O Hf O O O O O Hf Hf Hf O O Hf O Hf O O Hf O O O O O Ti Be O O O O O Ti Be O Be Ti O O Be Ti O O", "tags": "10110100000110001001000101100101011111111000110110010101111011101001000121111222212212211111221112221112111221121212212121112112121222221221122211111111111111111111", "positions_angstrom": [[3.168, 7.697, 8.71], [8.428, 9.501, 7.275], [1.344, 2.653, 9.352], [8.337, 5.621, 14.235], [6.46, 1.243, 5.798], [1.046, 2.572, 14.41], [7.334, 5.438, 5.515], [0.918, 10.482, 6.312], [5.293, 10.36, 8.043], [8.407, 6.592, 5.974], [3.147, 2.494, 5.881], [0.931, 3.843, 18.011], [5.058, 7.61, 14.852], [2.041, 4.934, 5.852], [6.105, 4.55, 7.765], [6.341, 0.931, 7.391], [5.061, 10.385, 9.626], [0.314, 2.493, 8.125], [7.405, 8.448, 7.97], [1.895, 10.359, 9.83], [0.814, 1.424, 7.035], [8.409, 8.034, 5.143], [5.873, 8.886, 7.582], [4.799, 5.63, 9.54], [0.693, 5.272, 6.719], [4.878, 9.603, 11.022], [6.062, 10.019, 11.991], [3.574, 0.929, 5.926], [9.287, 2.164, 8.518], [5.364, 3.238, 10.03], [3.861, 0.274, 7.402], [3.525, 10.016, 11.807], [2.281, 0.068, 5.414], [0.648, 9.619, 9.108], [9.618, 9.092, 16.067], [9.142, 6.019, 15.585], [2.495, 0.036, 14.451], [1.713, 7.064, 9.146], [9.116, 1.331, 9.943], [7.467, 0.349, 12.104], [2.068, 0.076, 11.442], [7.872, 6.982, 7.466], [10.147, 10.115, 5.364], [5.003, 0.852, 5.128], [8.608, 9.696, 11.964], [0.592, 8.084, 9.683], [0.218, 3.897, 7.384], [5.427, 4.018, 11.524], [9.607, 7.581, 15.496], [9.927, 5.966, 5.948], [1.153, 6.205, 7.947], [5.14, 8.783, 16.025], [7.592, 0.254, 5.138], [8.697, 7.353, 12.02], [3.555, 4.084, 7.892], [7.688, 1.174, 10.666], [8.284, 5.828, 16.918], [6.11, 2.943, 12.471], [1.015, 2.693, 10.94], [6.264, 4.364, 6.133], [4.004, 6.937, 9.899], [9.818, 10.408, 9.535], [2.478, 6.346, 10.499], [4.898, 4.13, 8.806], [1.323, 4.07, 11.671], [6.743, 2.852, 5.684], [3.355, 4.049, 6.266], [2.035, 1.685, 11.735], [0.94, 9.397, 7.516], [4.732, 4.597, 5.578], [8.635, 9.6, 5.665], [7.604, 8.49, 9.581], [4.566, 9.397, 21.056], [5.918, 0.309, 18.324], [5.035, 0.778, 15.222], [0.685, 1.08, 18.885], [9.532, 2.308, 18.386], [7.334, 0.65, 22.816], [2.037, 9.395, 20.85], [0.794, 2.397, 22.438], [7.334, 7.653, 22.828], [4.798, 7.978, 10.807], [7.334, 4.146, 22.822], [4.891, 4.151, 22.865], [1.007, 0.723, 15.412], [4.891, 7.645, 22.867], [4.57, 2.399, 21.051], [8.504, 7.666, 19.259], [6.149, 7.618, 18.452], [3.162, 5.938, 17.254], [2.813, 3.944, 15.578], [8.608, 4.099, 19.235], [6.039, 2.398, 22.445], [9.813, 9.396, 21.059], [2.604, 3.521, 13.506], [0.892, 7.685, 18.668], [6.356, 2.473, 18.725], [4.892, 0.65, 22.867], [7.286, 5.906, 20.867], [6.038, 9.397, 22.448], [5.948, 4.531, 18.262], [5.205, 6.306, 15.92], [7.444, 9.38, 18.678], [0.789, 5.898, 22.441], [2.39, 2.354, 18.707], [1.556, 9.599, 18.701], [0.421, 9.711, 16.863], [3.451, 7.647, 21.336], [6.034, 5.898, 22.448], [9.931, 9.902, 14.628], [2.387, 1.372, 16.816], [8.698, 7.649, 21.349], [10.256, 2.192, 16.488], [7.284, 9.399, 20.863], [7.489, 5.921, 18.69], [4.568, 5.899, 21.048], [10.147, 4.151, 22.869], [8.542, 0.63, 19.246], [2.088, 7.65, 22.814], [2.372, 5.523, 13.29], [9.814, 5.901, 21.055], [1.919, 5.991, 18.802], [4.328, 0.364, 17.033], [0.786, 9.916, 12.137], [3.454, 4.148, 21.333], [3.372, 7.414, 19.301], [3.248, 0.58, 19.229], [2.041, 2.4, 20.85], [4.019, 2.115, 13.56], [2.088, 4.144, 22.807], [4.382, 7.572, 17.536], [3.456, 0.648, 21.333], [8.702, 4.15, 21.348], [10.148, 0.649, 22.868], [9.817, 2.401, 21.055], [0.793, 9.395, 22.44], [8.299, 9.418, 16.894], [8.705, 0.649, 21.345], [2.088, 0.645, 22.804], [4.532, 2.454, 17.676], [4.604, 4.413, 16.593], [2.038, 5.904, 20.854], [10.145, 7.646, 22.872], [7.29, 2.403, 20.861], [0.004, 5.114, 15.65], [3.863, 4.312, 11.844], [10.186, 8.775, 13.022], [8.249, 8.483, 10.955], [6.285, 7.515, 13.788], [10.005, 2.133, 11.061], [7.406, 1.095, 13.524], [0.935, 7.673, 13.417], [3.13, 9.243, 17.466], [0.918, 3.656, 16.079], [2.465, 5.23, 11.715], [3.143, 4.173, 19.283], [3.784, 0.76, 14.266], [7.396, 6.386, 12.888], [3.619, 7.651, 14.188], [6.395, 5.333, 11.758], [2.339, 6.99, 13.724], [5.921, 2.166, 14.103], [5.785, 3.557, 15.253], [7.727, 2.341, 17.469]]}, "structure_after_r2SCAN": {"cell_angstrom": [10.5, 10.5, 28.0], "elements": "O O O O Si O O Si Si Si O O Si O O O O Si Si O O O O O Si Si O Si O O O O O Si Si Si O Si Si Si Si O O O O O O Si O O O O O O O O O O Si Si Si O O Si O O Si O O O Si O O O O O Hf O O Hf O O O O Hf O O O O O O O Hf O Hf O Hf O O Hf O O Hf Hf Hf Hf O Hf Hf O O Hf O O Hf O O O O O O Hf Hf O Hf O O O O O Hf Hf Hf O O Hf O Hf O O Hf O O O O O Ti Be O O O O O Ti Be O Be Ti O O Be Ti O O", "tags": "10110100000110001001000101100101011111111000110110010101111011101001000121111222212212211111221112221112111221121212212121112112121222221221122211111111111111111111", "positions_angstrom": [[3.156, 7.646, 8.785], [8.428, 9.501, 7.275], [1.341, 2.608, 9.354], [8.391, 5.193, 14.039], [6.46, 1.243, 5.798], [1.03, 2.126, 14.31], [7.334, 5.438, 5.515], [0.918, 10.482, 6.312], [5.293, 10.36, 8.043], [8.407, 6.592, 5.974], [3.147, 2.494, 5.881], [0.907, 3.302, 17.921], [5.106, 7.21, 14.772], [2.041, 4.934, 5.852], [6.105, 4.55, 7.765], [6.341, 0.931, 7.391], [5.067, 10.336, 9.628], [0.314, 2.493, 8.125], [7.405, 8.448, 7.97], [1.905, 10.29, 9.82], [0.814, 1.424, 7.035], [8.409, 8.034, 5.143], [5.873, 8.886, 7.582], [4.798, 5.587, 9.58], [0.693, 5.272, 6.719], [4.894, 9.537, 11.015], [6.07, 9.949, 11.999], [3.574, 0.929, 5.926], [9.287, 2.164, 8.518], [5.338, 3.14, 9.961], [3.861, 0.274, 7.402], [3.531, 9.934, 11.788], [2.281, 0.068, 5.414], [0.651, 9.57, 9.103], [9.628, 8.547, 15.95], [9.133, 5.502, 15.454], [2.507, -0.343, 14.303], [1.706, 6.996, 9.196], [9.106, 1.273, 9.905], [7.519, 0.208, 12.058], [2.06, -0.039, 11.434], [7.872, 6.982, 7.466], [10.147, 10.115, 5.364], [5.003, 0.852, 5.128], [8.618, 9.528, 11.899], [0.581, 8.036, 9.694], [0.218, 3.897, 7.384], [5.405, 3.791, 11.505], [9.681, 7.029, 15.429], [9.927, 5.966, 5.948], [1.153, 6.205, 7.947], [5.189, 8.351, 15.982], [7.592, 0.254, 5.138], [8.743, 7.165, 11.921], [3.555, 4.084, 7.892], [7.69, 1.053, 10.628], [8.202, 5.274, 16.729], [6.074, 2.68, 12.413], [0.984, 2.596, 10.931], [6.264, 4.364, 6.133], [3.989, 6.873, 9.963], [9.823, 10.366, 9.492], [2.467, 6.25, 10.555], [4.898, 4.13, 8.806], [1.287, 3.956, 11.676], [6.743, 2.852, 5.684], [3.355, 4.049, 6.266], [2.002, 1.576, 11.722], [0.94, 9.397, 7.516], [4.732, 4.597, 5.578], [8.635, 9.6, 5.665], [7.59, 8.443, 9.572], [4.542, 8.784, 20.905], [5.881, -0.282, 18.18], [5.036, 0.35, 15.044], [0.659, 0.488, 18.743], [9.496, 1.711, 18.266], [7.311, 0.038, 22.665], [2.013, 8.782, 20.699], [0.771, 1.784, 22.287], [7.31, 7.04, 22.676], [4.826, 7.909, 10.834], [7.31, 3.533, 22.671], [4.867, 3.538, 22.713], [0.978, 0.235, 15.262], [4.867, 7.032, 22.716], [4.546, 1.786, 20.9], [8.484, 7.061, 19.105], [6.121, 7.022, 18.337], [3.157, 5.401, 17.155], [2.779, 3.423, 15.548], [8.625, 3.525, 19.086], [6.016, 1.785, 22.294], [9.789, 8.784, 20.908], [2.585, 3.194, 13.47], [0.854, 7.087, 18.494], [6.314, 1.831, 18.601], [4.869, 0.037, 22.716], [7.262, 5.293, 20.716], [6.014, 8.784, 22.297], [5.938, 3.939, 18.176], [5.125, 5.864, 15.776], [7.406, 8.772, 18.534], [0.765, 5.285, 22.29], [2.37, 1.752, 18.561], [1.541, 8.999, 18.553], [0.433, 9.169, 16.714], [3.428, 7.034, 21.185], [6.01, 5.285, 22.297], [9.879, 9.398, 14.522], [2.362, 0.807, 16.678], [8.675, 7.036, 21.198], [10.241, 1.641, 16.379], [7.26, 8.786, 20.712], [7.479, 5.32, 18.546], [4.544, 5.286, 20.897], [10.123, 3.538, 22.718], [8.504, 0.019, 19.101], [2.064, 7.038, 22.663], [2.392, 5.236, 13.376], [9.791, 5.288, 20.904], [1.863, 5.398, 18.661], [4.318, -0.207, 16.833], [0.782, 9.767, 12.099], [3.43, 3.536, 21.182], [3.314, 6.865, 19.161], [3.228, -0.016, 19.076], [2.017, 1.787, 20.699], [4.001, 1.804, 13.482], [2.064, 3.532, 22.656], [4.351, 7.048, 17.431], [3.432, 0.035, 21.182], [8.678, 3.537, 21.197], [10.124, 0.036, 22.716], [9.793, 1.788, 20.904], [0.769, 8.782, 22.289], [8.292, 8.836, 16.766], [8.681, 0.036, 21.194], [2.064, 0.032, 22.653], [4.522, 1.873, 17.523], [4.561, 3.884, 16.585], [2.014, 5.291, 20.703], [10.122, 7.033, 22.72], [7.266, 1.79, 20.71], [-0.03, 4.578, 15.552], [3.848, 4.105, 11.835], [10.221, 8.47, 12.847], [8.244, 8.339, 10.923], [6.395, 7.172, 13.769], [9.982, 2.04, 11.054], [7.52, 0.936, 13.491], [1.005, 7.42, 13.273], [3.091, 8.683, 17.287], [0.881, 3.124, 15.994], [2.467, 5.036, 11.779], [3.156, 3.572, 19.108], [3.785, 0.402, 14.097], [7.471, 6.1, 12.782], [3.72, 7.381, 14.016], [6.404, 5.09, 11.701], [2.394, 6.728, 13.675], [5.916, 1.828, 14.034], [5.786, 3.164, 15.213], [7.692, 1.754, 17.35]]}, "run_times": ["melt and quench of 2 cells with the learned potential PET-MAD, 64 runs (164 atoms): 2,217 to 6,527 s each on 4 vCPUs (AMD EPYC, Intel Xeon).", "r²SCAN relaxation, 128 runs (164 atoms): 104 to 839 s each on 16 vCPUs (AMD EPYC, Intel Xeon).", "HSE06 single point, 4 runs (164 atoms): 380 to 562 s each on 16 vCPUs (AMD EPYC)."]}